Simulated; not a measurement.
{"formula": "CaPtF6", "space_group": "R-3", "property": "electronic permittivity and Born charges", "method": {"name": "HSE06 perturbation theory, with the ions held, on the structure from r²SCAN", "program": "dft", "known_error": "In our tests of HSE06 on 19 crystals without moments, the electronic permittivity was typically 2% from the measured one, and at worst 35% too low."}, "notes": ["The indices and the reflectance, at normal incidence, hold well below the gap and above the vibrations, and the polarisability is by Clausius and Mossotti's relation. A single permittivity is a mean over directions, and the single index and the reflectance follow from the mean electronic permittivity. The principal indices are listed lowest first, and the birefringence is their spread.", "Tensors have x along a and y in the plane of a and b, and a Born tensor is that of the atom at its site's listed position, with a row for each direction of the field.", "The structure's stability wasn't tested in HSE06.", "The values leave out spin–orbit coupling.", "The remaining notes are on the crystal's structure and ground state.", "In our tests on compounds of Rh, Ir, Pd, Pt or Au with oxygen or a halogen, the gap in r²SCAN was typically 30 to 50% narrower than HSE06's, which may itself be too wide.", "With spin–orbit coupling a gap in r²SCAN is usually too narrow, so it needn't be nearer the real one than the gap without."], "values": {"electronic_permittivity": 2.32, "refractive_index": 1.52, "principal_refractive_indices": [1.517, 1.517, 1.539], "birefringence": 0.022, "reflectance_below_the_gap": 0.043, "electronic_polarisability_Å3_per_formula_unit": 8.57, "electronic_permittivity_tensor": [[2.3, 0, 0], [0, 2.3, 0], [0, 0, 2.37]], "born_charges_e": [{"site": "Ca", "mean": 2.66, "tensor": [[2.53, -0.4, 0], [0.4, 2.53, 0], [0, 0, 2.92]]}, {"site": "Pt", "mean": 3.12, "tensor": [[3.09, 0.13, 0], [-0.13, 3.09, 0], [0, 0, 3.19]]}, {"site": "F", "mean": -0.96, "tensor": [[-0.92, -0.39, 0.52], [-0.47, -0.95, 0.57], [0.54, 0.48, -1.02]]}]}, "structure": {"cell": {"a": 5.227, "c": 14.859}, "sites": [["Ca", "3a", 0, 0, 0], ["Pt", "3b", 0, 0, 0.5], ["F", "18f", 0.0328, 0.3677, 0.2437]], "relaxed_in": "r²SCAN", "starting_structure": "a measured one from the Crystallography Open Database"}, "ground_state": {"method": "r²SCAN", "program": "dft", "energy_above_hull_meV_per_atom": 0, "magnetic_order": "none"}, "run_times": {"this_property": ["HSE06 single point (8 atoms, 25 k-points): 10 s on 16 vCPUs (AMD EPYC).", "HSE06 DFPT permittivity and Born charges with their ground state (8 atoms, 25 k-points, 72-point k-mesh for the field's response in a reduced basis, 3×3×3 k-mesh for the exact exchange in that response): 6.5 min on 32 vCPUs (AMD EPYC).", "Together these used 3.5 vCPU-hours."]}}